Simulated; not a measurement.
{"formula": "NdRh2Ge2", "space_group": "I4/mmm", "property": "orbital make-up of the electronic states", "method": {"name": "r²SCAN, with Löwdin's projections of the states", "program": "our DFT code", "known_error": "In our tests on 61 crystals, our DFT code and VASP agreed within 0.05 eV on a centre and 1 point on a share nine times in ten, but another choice of orbitals often changes a share by 10 to 60% of itself, and typically moves a centre by 0.1 eV, or by 0.3 for an early metal's d and 0.7 for a metal's p."}, "notes": ["Our DFT code projects the states on free atoms' orbitals, made orthogonal by Löwdin's method, and our own script averages over energy, so counts and shares are approximate.", "A shell's centre is the mean energy of the middle 80% of its filled states, over all its element's atoms, and its marks are the means around their 10% and 90% points. Its count includes its share of the bonds, so a formally empty shell has one too.", "Energies are from the Fermi level, and states are counted down to −12 eV, or −17 for Nd 5d, Ge 4s and Ge 4p. A shell may have gaps between its marks, so its centre is a mean and needn't be a level. Weight in a distant band can pull a mark far out, and the centre too.", "Densities of states are of both spins, and are converged to about 5%, except beside narrow peaks and in dips. Those at the Fermi level are averaged over about 0.1 eV, so beside a steep edge they take in its tail.", "The rest of the states lies in shells that aren't named, such as most elements' outer s, or in no orbital, as between the atoms. Most metals' empty p shells aren't projected on, so their neighbours' counts and shares take in part of that weight.", "The d shell of Nd is wide enough to take in part of the neighbours' states, so its weight in the filled states and at the Fermi level can be too high.", "The remaining notes are on the crystal's structure and ground state.", "Nd is calculated as trivalent, with its 4f electrons held in the core, so their moment and levels are left out. Its PAW file is pslibrary's, regenerated with an added f projector that was set by agreement with VASP."], "caution": "The crystal's structure or ground state is in some doubt; see the notes after the results.", "structure": {"cell": {"a": 4.153, "c": 10.475}, "sites": [["Nd", "2a", 0, 0, 0], ["Rh", "4d", 0, 0.5, 0.25], ["Ge", "4e", 0, 0, 0.375]], "relaxed_in": "r²SCAN", "starting_structure": "a measured one from the Crystallography Open Database"}, "values": {"filled_shells": {"Nd 5d": {"electrons_per_atom": 2.1, "centre_eV": -2.77, "lower_mark_eV": -7.9, "upper_mark_eV": -0.3}, "Rh 4d": {"electrons_per_atom": 8.3, "centre_eV": -3.09, "lower_mark_eV": -5.1, "upper_mark_eV": -1.5}, "Ge 4s": {"electrons_per_atom": 1.3, "centre_eV": -9.55, "lower_mark_eV": -10.8, "upper_mark_eV": -5.0}, "Ge 4p": {"electrons_per_atom": 2.8, "centre_eV": -3.78, "lower_mark_eV": -6.1, "upper_mark_eV": -1.1}}, "states_at_the_fermi_level_per_eV_per_atom": 0.54, "mean_states_per_eV_per_atom_in_ranges_from_the_fermi_level": {"−1.5 to 0 eV": 0.46, "−0.3 to 0 eV": 0.4, "0 to 0.3 eV": 0.53, "0 to 1.5 eV": 0.53}, "shares_at_the_fermi_level_percent": {"Rh 4d": 41, "Nd 5d": 31, "Ge 4p": 21, "Ge 4s": 2, "the rest": 5}, "states_at_the_fermi_level_per_eV_per_atom_of_its_element": {"Nd 5d": 0.82, "Rh 4d": 0.55, "Ge 4s": 0.027, "Ge 4p": 0.28}}, "ground_state": {"method": "r²SCAN", "program": "our DFT code", "energy_above_hull_meV_per_atom": 0, "magnetic_order_without_4f_moments": "none"}, "notes_on_the_results": {"notes": ["Within 1.5 eV of the Fermi level the density of states, per eV and atom and averaged over about 0.1 eV, is highest (0.89) at +0.60 eV. It stays above half of that from −0.08 to +0.97 eV. Within 1.5 eV of the Fermi level it is lowest (0.29) at the upper end of that range.", "The remaining notes are on the crystal's structure and ground state.", "Learned potentials relaxed some other structures of this formula and put them higher, and DFT didn't calculate them, so one may still be lower."]}, "run_times": {"this_property": ["Our DFT code, r²SCAN single point with density of states (5 atoms, 9×9×9 k-mesh, 17×17×17 k-mesh for the density of states): 37 s on 4 vCPUs (AMD EPYC)."]}}